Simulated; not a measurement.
{"formula": "Ti4Ta4Mo3", "space_group": "C2/m", "property": "electric field gradients and quadrupole couplings", "method": {"name": "r²SCAN", "program": "dft", "known_error": "In our tests on 74 crystals, 83 quadrupole couplings of various elements lay typically 10% from the measured ones, and within 25% four times in five, though small ones can be far off."}, "notes": ["The gradients are for atoms at rest. Vzz is the tensor's principal value of largest size. A coupling is the size of eQVzz/h, for the isotope's tabulated quadrupole moment Q (Stone, IAEA, INDC(NDS)-0833, 2021). A site's number counts its element's sites in the structure's order.", "Spin–orbit coupling is left out, which can move the gradients at and beside Ta. In our tests it moved some heavy elements' by next to nothing, and Bi's in Bi₂Se₃ by over half."], "structure": {"cell": {"a": 28.868, "b": 4.523, "c": 2.86, "beta": 95.34}, "sites": [["Ti", "4i", 0.091, 0, 0.7942], ["Ti", "4i", 0.275, 0, 0.0564], ["Ta", "4i", 0.1811, 0, 0.4527], ["Ta", "4i", 0.4541, 0, 0.6609], ["Mo", "2a", 0, 0, 0], ["Mo", "4i", 0.3645, 0, 0.8672]], "relaxed_in": "r²SCAN", "starting_structure": "a calculated one from the Alexandria database"}, "values": {"sites": {"Ti1": {"Vzz_1e21_V_per_m2": 0.62, "asymmetry": 0.24, "Vzz_axis": "at 65° to its shortest bond (to Mo)", "isotope": "49Ti", "quadrupole_coupling_size_MHz": 3.71, "highest_NQR_line_MHz": 0.79}, "Ti2": {"Vzz_1e21_V_per_m2": -2.29, "asymmetry": 0.67, "Vzz_axis": "towards a neighbouring Mo", "isotope": "49Ti", "quadrupole_coupling_size_MHz": 13.7, "highest_NQR_line_MHz": 2.79}, "Ta1": {"Vzz_1e21_V_per_m2": -9.57, "asymmetry": 0.07, "isotope": "181Ta", "quadrupole_coupling_size_MHz": 734, "highest_NQR_line_MHz": 157}, "Ta2": {"Vzz_1e21_V_per_m2": 7.43, "asymmetry": 0.49, "isotope": "181Ta", "quadrupole_coupling_size_MHz": 570, "highest_NQR_line_MHz": 119}, "Mo1": {"Vzz_1e21_V_per_m2": 2.26, "asymmetry": 0.67, "isotope": "95Mo", "quadrupole_coupling_size_MHz": 1.2, "highest_NQR_line_MHz": 0.336}, "Mo2": {"Vzz_1e21_V_per_m2": -1.87, "asymmetry": 0.24, "isotope": "95Mo", "quadrupole_coupling_size_MHz": 0.994, "highest_NQR_line_MHz": 0.295}}}, "ground_state": {"method": "r²SCAN", "program": "dft", "energy_above_hull_meV_per_atom": 56, "magnetic_order": "none"}, "notes_on_the_results": {"notes": ["At Ta1, Ta2, Mo1 and Mo2, a coarser mesh of k-points may change the gradient by up to a quarter, or by 0.04 × 10²¹ V/m² where it is small."]}, "run_times": {"this_property": ["r²SCAN single point with electric field gradients, 2 runs (11 atoms): 9 s (504 k-points) and 29 s (1,056 k-points) on 16 vCPUs (AMD EPYC)."]}}